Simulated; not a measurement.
{"property": "formation energy and charge levels of a defect in a 2D semiconductor or insulator", "host": "monolayer MoTe₂ (2H)", "formula": "MoTe2", "defect": "an adatom of I", "symbol": "I_ad", "series": ["Adatoms on monolayer MoTe₂, with what is put in changing", "Monolayers with I as an adatom, with the host changing"], "method": "Plane-wave PAW DFT in our DFT code, on a free-standing monolayer that repeats only in its plane, with no symmetry and no vibrations. r²SCAN+rVV10 made 90 rough relaxations in a cell of 36 sites at one k-point, from different sites, remade bonds, random moves and net spins, and from the lowest neutral shapes among 120 relaxations in the learned potential PET-MAD and in another. r²SCAN+rVV10 relaxed the lowest few at each charge in the main cell of 108 sites at Γ, and HSE06, which has no dispersion here, relaxed the lowest few of those, and each charge's shape at the next. r²SCAN+rVV10 also tried HSE06's lowest. rev-vdW-DF2 relaxed only r²SCAN+rVV10's lowest, or failing that HSE06's. Each of these three functionals has its own lattice, which is held. Forces were brought under 0.025 eV/Å. The charges from −2 to +2 were tried. The screened hybrid is a single point on HSE06's structure. It is r²SCAN with a share of exact exchange that follows the sheet's calculated screening, from 5% at short range to 100% at long range. Spin–orbit coupling is only in the values that name it, which are single points with any moment along the normal. Each listed charge's lowest state in the main cell was tested by our DFT code's search for lower electronic states. A charged cell is corrected to a lone defect by our own form of the dielectric-slab correction (after Komsa and others, Phys. Rev. X 4, 031044), with r²SCAN+rVV10's static polarisabilities and the far atoms' potentials. The large cell has 243 sites.", "lab_check_and_known_error": "This kind missed its lab check for levels, sites and ionisation energies, and passed it for the type of doping. The levels were measured by tunnelling in Mo and W dichalcogenides on substrates, while these sheets are free, and are themselves uncertain by 0.1 to 0.35 eV. With spin–orbit shifts added, HSE06's one-electron levels missed 21 measured depths by 0.30 eV on average (14% of the gap, against a mark of 10%), mostly by being shallower, and ordered 87% of clearly different pairs rightly. Its charge transition levels missed 12 by 0.29 eV (15%), the screened hybrid's by 0.27 (14%), and both ordered only 55% rightly. HSE06 had the measured type of doping in 24 of 26 cases, and the site, shape or spin in 10 of 14, some of them measured on thicker crystals, and two hosts' ionisation energies missed by 3% on average. Before doubtful measurements were set aside those were 25 of 29, 10 of 15 and, for three hosts, 6%. No formation energy was checked against a measurement. In r²SCAN+rVV10, and mostly in Mo and W dichalcogenides, a cell about twice as large moved formation energies and levels by 0.02 eV on average (under 1% of the mean energy or gap), though a shallow carrier's can move by 0.2. In that functional VASP repeated 49 formation energies to 0.02 eV on average (0.7% of their mean size), and 99 levels to under 0.01 eV (0.3% of the gap). In 59 cases from across this kind, a search with three times the starts found an HSE06 state that was over 0.1 eV lower (4% of a typical gap) at 10 of 195 charges, by up to 0.85 eV, though at none in a Mo or W dichalcogenide.", "definitions": "A defect counts as named while its guests stay near their sites and no other atom leaves its own by most of a bond. Other defects of the same atoms, such as swaps, weren't searched in full. Charge transition levels are thermodynamic, between the lowest shapes and spins found at each charge, and include the weakly screened energy of charging a sheet in vacuum. Of the band gaps, only the screened hybrid's and G₀W₀'s have that energy too, so a level just beyond another method's edge (a negative depth) can be inside a free sheet's gap. The screened hybrid's depths can be a few tenths of an eV too large, as its gap is mostly wider than G₀W₀'s and lacks spin–orbit coupling. A substrate or a dielectric would narrow the gap, and make donors and acceptors shallower. A carrier spreads over the cell if its mean weight on the outer half of the atoms is over 60% of that on all. A charge that is only such a carrier isn't counted, and a method that doesn't hold a charge has no value for its levels. A defect that is positive at mid-gap acts as a donor, and one that is negative as an acceptor, while a neutral one may still be a deep trap. There two charges are given where a level lies within 0.1 eV, and a neutral defect's spread carrier counts as given up. The screening length is 2π times the in-plane polarisability. One-electron levels are Kohn–Sham eigenvalues above that method's valence band, aligned by the far atoms with no charge correction. They're among the ten bands on either side of the last filled one, less those that spread over the cell. Without spin or spin–orbit coupling each holds two electrons. HSE06's solid reservoirs have r²SCAN+rVV10's cells, which are scaled to its own minimum unless they hold layers, chains or molecules. In a limit that is rich in one of the host's elements, the monolayer sets the other's, and no further compound is considered. A method in which the monolayer is unstable against its elements has no such limits. Heights count from the bent sheet, and nearest atoms are in Å from the defect's middle, with z along the normal. Moments are Hirshfeld's. A small v is a vacancy.", "notes": ["At the charge +2, r²SCAN+rVV10 didn't hold a further hole at the defect.", "At the charge -2 an atom drifted away from the sheet in at least one method, so the levels and the stable charges leave it out."], "host_values": {"lattice_constants_Å": {"HSE06": [3.512], "r²SCAN+rVV10": [3.54], "rev-vdW-DF2": [3.538]}, "bonds_in_HSE06_Å": {"Mo–Te": [2.7]}, "band_gap_eV": {"HSE06": 1.57, "screened hybrid": 1.9, "r²SCAN+rVV10": 1.17, "rev-vdW-DF2": 1.11, "r²SCAN+rVV10 with spin–orbit coupling": 1.04, "G₀W₀ from r²SCAN, on HSE06's structure": 1.67}, "valence_band_from_the_vacuum_eV": {"HSE06": -5.22, "screened hybrid": -5.4, "r²SCAN+rVV10": -5.08, "rev-vdW-DF2": -5.08, "r²SCAN+rVV10 with spin–orbit coupling": -4.95}, "static_screening_length_in_r²SCAN+rVV10_Å": 67.6, "carriers_trapped_by_the_perfect_sheet": {"about": "In the same cells and methods, the sheet with no defect was searched for a pair of holes or of electrons that traps itself, from joined atoms and broken bonds, and in HSE06 for a single carrier, from a few distortions. A positive depth means that they are lower trapped than in the band, and a negative one that the state is metastable. No barrier to trapping was calculated, and none of this was checked against a measurement.", "states": [{"carriers": "an electron", "structure_in_HSE06": "No bond is made or broken. The largest moment is 0.78 μB, on Mo.", "transition": "(0/-1)", "below_the_conduction_band_eV": {"HSE06": -0.06, "screened hybrid": 0.02}}, {"carriers": "two electrons", "structure_in_HSE06": "No bond is made or broken. The largest moment is 0.80 μB, on Mo.", "transition": "(0/-2)", "below_the_conduction_band_eV": {"HSE06": -0.33, "screened hybrid": -0.24}}]}, "formation_energy_eV_per_formula_unit": {"HSE06": -1.0, "r²SCAN+rVV10": -0.66, "rev-vdW-DF2": -0.53}}, "formation_energy_when_neutral_eV": {"from solid I (Cmce)": {"HSE06": 0.55, "r²SCAN+rVV10": 0.54, "rev-vdW-DF2": 0.54, "r²SCAN+rVV10 in the large cell": 0.54}}, "energy_released_as_the_free_neutral_atom_joins_the_sheet_eV": {"HSE06": 0.59, "r²SCAN+rVV10": 0.91, "rev-vdW-DF2": 0.97, "r²SCAN+rVV10 in the large cell": 0.91}, "charge_with_the_Fermi_level_at_mid_gap": {"HSE06": "0 or -1", "screened hybrid": "0 or -1", "r²SCAN+rVV10": "0 or -1", "rev-vdW-DF2": "0 or -1"}, "charges_stable_within_the_gap": {"HSE06": [1, 0, -1], "screened hybrid": [1, 0, -1]}, "charge_transition_levels": [{"transition": "(+1/0)", "from_the_vacuum_eV": {"HSE06": -5.02, "screened hybrid": -5.07, "r²SCAN+rVV10": -5.04, "rev-vdW-DF2": -5.09, "r²SCAN+rVV10 with spin–orbit coupling": -5.04, "r²SCAN+rVV10 in the large cell": -5.04}, "above_the_valence_band_eV": {"HSE06": 0.2, "screened hybrid": 0.33, "r²SCAN+rVV10": 0.04, "rev-vdW-DF2": -0.01, "r²SCAN+rVV10 with spin–orbit coupling": -0.09, "r²SCAN+rVV10 in the large cell": 0.04}, "below_the_conduction_band_eV": {"HSE06": 1.37, "screened hybrid": 1.58, "r²SCAN+rVV10": 1.14, "rev-vdW-DF2": 1.12, "r²SCAN+rVV10 with spin–orbit coupling": 1.13, "r²SCAN+rVV10 in the large cell": 1.14}}, {"transition": "(0/-1)", "from_the_vacuum_eV": {"HSE06": -4.42, "screened hybrid": -4.42, "r²SCAN+rVV10": -4.45, "rev-vdW-DF2": -4.57, "r²SCAN+rVV10 with spin–orbit coupling": -4.42, "r²SCAN+rVV10 in the large cell": -4.48}, "above_the_valence_band_eV": {"HSE06": 0.8, "screened hybrid": 0.98, "r²SCAN+rVV10": 0.62, "rev-vdW-DF2": 0.51, "r²SCAN+rVV10 with spin–orbit coupling": 0.53, "r²SCAN+rVV10 in the large cell": 0.59}, "below_the_conduction_band_eV": {"HSE06": 0.77, "screened hybrid": 0.92, "r²SCAN+rVV10": 0.55, "rev-vdW-DF2": 0.6, "r²SCAN+rVV10 with spin–orbit coupling": 0.51, "r²SCAN+rVV10 in the large cell": 0.58}}], "agreement_of_the_methods": "HSE06, r²SCAN+rVV10 and rev-vdW-DF2 agree on the sign of the formation energy from the elements, and span 0.01 eV, or 2% of the largest. HSE06, screened hybrid, r²SCAN+rVV10 and rev-vdW-DF2 agree on its charge at mid-gap, though a level lies close to there. From the vacuum, the 4 functionals' (+1/0) levels span 0.07 eV, or 4% of HSE06's gap. From the vacuum, the 4 functionals' (0/-1) levels span 0.15 eV, or 10% of HSE06's gap.", "states": [{"charge": 1, "method": "HSE06", "net_spin_μB": 0, "structure": "One I lies 2.43 Å beyond the sheet's outer plane of atoms, in line with a site of Te along the normal, with 1 Te at 2.73 Å. Of the host's atoms, these have drawn together: Te–Te from 3.57 to 3.13 Å.", "Bader_charges_e": ["I -0.17"], "one_electron_levels_in_the_gap_eV": {"HSE06": ["1.04: empty, 39% on Te, 32% on Mo, 29% on I", "1.56: empty, 63% on Mo, 37% on Te"], "r²SCAN+rVV10 with spin–orbit coupling": ["0.54 (×2): empty"]}, "charge_correction_eV": 0.67, "nearest_atoms": ["I 0.00 0.00 4.23", "Te 0.00 0.00 1.50", "Te -3.56 0.00 1.84", "Te -1.78 3.08 1.84", "Te -1.78 -3.09 1.84", "Te 1.79 3.08 1.84", "Te 1.78 -3.09 1.84", "Te 3.57 0.00 1.84"]}, {"charge": 0, "method": "HSE06", "net_spin_μB": 1, "structure": "One I lies 2.95 Å beyond the sheet's outer plane of atoms, leaning from its nearest atom, with 1 Te at 3.08 Å.", "largest_moments_μB": ["I 0.52", "Te 0.18", "Mo 0.16"], "Bader_charges_e": ["I -0.32"], "one_electron_levels_in_the_gap_eV": {"HSE06": ["0.90: down, empty, 45% on I, 30% on Te, 25% on Mo"], "r²SCAN+rVV10 with spin–orbit coupling": ["0.50: empty"]}, "nearest_atoms": ["I 0.00 0.00 4.75", "Te -0.52 0.30 1.72", "Te 1.25 -2.76 1.81", "Te 3.01 0.30 1.81", "Te -2.28 -2.75 1.81", "Te 1.24 3.36 1.81"]}, {"charge": -1, "method": "HSE06", "net_spin_μB": 0, "structure": "One I lies 2.98 Å beyond the sheet's outer plane of atoms, in a hollow, with 3 Te at 3.60 Å.", "Bader_charges_e": ["I -0.68"], "one_electron_levels_in_the_gap_eV": {"HSE06": ["0.04 (×2): filled, 77% on I, 13% on Te, 10% on Mo", "0.29: filled, 48% on I, 28% on Mo, 24% on Te"], "r²SCAN+rVV10 with spin–orbit coupling": ["0.20 (×2): filled", "0.29 (×2): filled"]}, "charge_correction_eV": 0.88, "nearest_atoms": ["I 0.00 0.00 4.79", "Te 1.76 1.02 1.83", "Te -0.01 -2.04 1.83", "Te -1.77 1.02 1.83", "Te 3.51 -2.03 1.81", "Te -0.01 4.05 1.81", "Te -3.52 -2.03 1.81"]}], "lowest_neutral_shapes_of_the_search": [{"method": "r²SCAN+rVV10, roughly, in the small cell", "above_the_lowest_eV": 0.0, "net_spin_μB": 1, "structure": "One I lies 2.91 Å beyond the sheet's outer plane of atoms, leaning from its nearest atom, with 1 Te at 3.07 Å."}, {"method": "r²SCAN+rVV10, roughly, in the small cell", "above_the_lowest_eV": 0.13, "net_spin_μB": 1, "structure": "One I lies 2.87 Å beyond the sheet's outer plane of atoms, in a hollow, with 3 Te at 3.46, 3.57 and 3.59 Å."}], "run_times": ["r²SCAN+rVV10 single point in our DFT code (36 atoms): 14 s on 4 vCPUs (AMD EPYC).", "r²SCAN+rVV10 rough relaxations of the search, up to eight in turn, in our DFT code, 18 runs (37 atoms): 70 to 15,341 s each on 4 vCPUs (AMD EPYC, Intel Xeon).", "relaxations with a learned potential, and not DFT (37 atoms): 3 s on one shared H100.", "relaxations with the learned potential PET-MAD, and not DFT (37 atoms): 120 s on 16 vCPUs (AMD EPYC).", "r²SCAN+rVV10 single point in our DFT code, 5 runs (108 to 109 atoms): 43 to 204 s each on 16 vCPUs (AMD EPYC, AMD EPYC 9755, Intel Xeon 6975P-C).", "r²SCAN+rVV10 relaxation in our DFT code, 9 runs (109 atoms): 90 to 9,007 s each on 16 vCPUs (AMD EPYC, Intel Xeon).", "HSE06 single point in our DFT code (108 atoms): 14 s on one H100.", "HSE06 relaxation in our DFT code, 8 runs (109 atoms): 13 to 42 s each on one H100.", "HSE06 search for a lower electronic state in our DFT code, 3 runs (109 atoms): 46 to 73 s each on one H100.", "r²SCAN+rVV10 search for a lower electronic state in our DFT code, 3 runs (109 atoms): 417 to 790 s each on 16 vCPUs (AMD EPYC 9755).", "screened hybrid single point in our DFT code (108 atoms): 31 s on one H200.", "screened hybrid single point with a search for a lower electronic state in our DFT code, 3 runs (109 atoms): 54 to 131 s each on one H100.", "rev-vdW-DF2 single point in our DFT code (108 atoms): 26 s on 16 vCPUs (AMD EPYC).", "rev-vdW-DF2 relaxation with a search for a lower electronic state in our DFT code, 3 runs (109 atoms): 117 to 406 s each on 16 vCPUs (AMD EPYC 9755).", "r²SCAN+rVV10 spin–orbit single point in our DFT code (108 atoms): 15 s on one H200.", "r²SCAN+rVV10 spin–orbit single point with a search for a lower electronic state in our DFT code, 3 runs (109 atoms): 23 to 42 s each on one H100.", "r²SCAN+rVV10 single point in our DFT code (243 atoms): 141 s on 32 vCPUs (AMD EPYC).", "r²SCAN+rVV10 relaxation in our DFT code, 3 runs (244 atoms): 22 to 31 s each on one H100."]}